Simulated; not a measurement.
{"formula": "LaYFe2Ge4", "space_group": "Pm", "property": "electric field gradients and quadrupole couplings", "method": {"name": "r²SCAN", "program": "dft", "known_error": "In our tests on 74 crystals, none a known magnet or with a U, 83 quadrupole couplings lay typically 10% from the measured ones, but small ones can be far off, and in four salts with nearly degenerate d orbitals Fe's Mössbauer splittings were mostly 1.6 to 3 times too large."}, "notes": ["The gradients are for atoms at rest. Vzz is the tensor's principal value of largest size. A coupling is the size of eQVzz/h, for the isotope's tabulated quadrupole moment Q (Stone, IAEA, INDC(NDS)-0833, 2021). A site's number counts its element's sites in the structure's order.", "The gradients are those of the magnetic state, whose order, uneven filling of the orbitals or slight distortion can give a site a gradient or an asymmetry that the structure's symmetry forbids. Where it makes a site's atoms differ, the largest is given. An NQR line leaves out the hyperfine field of that order, which would split it.", "The remaining notes are on the crystal's structure and ground state.", "r²SCAN puts the magnetic metals Cr, Fe and Co too low in energy beside many of their compounds, so one that has been made can seem unstable, most of all where that element is among its competing phases.", "A non-collinear magnetic order, of which none was calculated, may be lower.", "r²SCAN can give a metal moments that are too large, or that the real one lacks, and can choose the wrong order."], "caution": "Some of these results are doubtful; see the notes after them.", "structure": {"cell": {"a": 4.418, "b": 4.274, "c": 8.391, "beta": 104.33}, "sites": [["La", "1a", 0, 0, 0], ["Y", "1b", 0.238, 0.5, 0.4232], ["Fe", "1a", 0.7364, 0, 0.5864], ["Fe", "1b", 0.4836, 0.5, 0.8255], ["Ge", "1a", 0.3089, 0, 0.7028], ["Ge", "1a", 0.6671, 0, 0.3044], ["Ge", "1b", 0.5662, 0.5, 0.1185], ["Ge", "1b", 0.9098, 0.5, 0.7026]], "relaxed_in": "r²SCAN", "starting_structure": "a calculated one from the Open Quantum Materials Database"}, "values": {"sites": {"La": {"Vzz_1e21_V_per_m2": 1.87, "asymmetry": 0.72, "Vzz_axis": "at 75° to its shortest bond (to Ge)", "isotope": "139La", "quadrupole_coupling_size_MHz": 9.31, "highest_NQR_line_MHz": 1.89}, "Y": {"Vzz_1e21_V_per_m2": 1.52, "asymmetry": 0.69}, "Fe1": {"Vzz_1e21_V_per_m2": 3.64, "asymmetry": 0.74}, "Fe2": {"Vzz_1e21_V_per_m2": 3.23, "asymmetry": 0.94}, "Ge1": {"Vzz_1e21_V_per_m2": 3.55, "asymmetry": 0.89, "isotope": "73Ge", "quadrupole_coupling_size_MHz": 16.8, "highest_NQR_line_MHz": 2.62}, "Ge2": {"Vzz_1e21_V_per_m2": 10.4, "asymmetry": 0.67, "isotope": "73Ge", "quadrupole_coupling_size_MHz": 49.5, "highest_NQR_line_MHz": 7.94}, "Ge3": {"Vzz_1e21_V_per_m2": 9.04, "asymmetry": 0.75, "isotope": "73Ge", "quadrupole_coupling_size_MHz": 42.9, "highest_NQR_line_MHz": 6.81}, "Ge4": {"Vzz_1e21_V_per_m2": -2.79, "asymmetry": 0.54, "isotope": "73Ge", "quadrupole_coupling_size_MHz": 13.2, "highest_NQR_line_MHz": 2.15}}}, "ground_state": {"method": "r²SCAN", "program": "dft", "energy_above_hull_meV_per_atom": 74, "magnetic_order": "antiferromagnetic"}, "notes_on_the_results": {"notes": ["At Y, Fe1, Fe2, Ge1, Ge2, Ge3 and Ge4, a coarser mesh of k-points may change the gradient by up to a quarter, or by 0.04 × 10²¹ V/m² where it is small.", "Where the asymmetry is near 1, Vzz's sign and axis say little.", "The remaining notes are on the crystal's structure and ground state.", "In its magnetic order, a distortion strains the crystal by up to 0.3% and shifts atoms by up to 0.06 Å, which is averaged out in the structure that is given."]}, "run_times": {"this_property": ["r²SCAN single point with electric field gradients, 2 runs (16 atoms, spin-polarised): 1.8 min (288 k-points) and 4.6 min (600 k-points) on 16 vCPUs (AMD EPYC)."]}}